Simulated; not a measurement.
{"formula": "C15H18N2O", "space_group": "P-1", "property": "spin–orbit splittings at the band edges", "method": {"name": "r²SCAN with spin–orbit coupling", "program": "dft", "known_error": "In our tests on 11 semiconductors with no atom heavier than tellurium, r²SCAN's split-off energies were typically 5% under the measured ones (in Carrier and Wei, arXiv:cond-mat/0403409), while its gaps are usually too narrow, and its spin splittings have had only one test against measurement (Sakano et al., arXiv:1205.3005)."}, "notes": ["The bands, and so the gap, were made self-consistent with spin–orbit coupling, with no atom moved.", "The crystal has an inversion, which with time reversal keeps every level twofold, so no band's spins are split.", "Coordinates of k are in the reciprocal axes of the conventional cell.", "The remaining notes are on the crystal's structure and ground state.", "In a crystal of molecules, the gap in r²SCAN+rVV10 was typically 35 to 45% narrower than by G₀W₀ in our tests."], "structure": {"cell": {"a": 5.282, "b": 9.927, "c": 12.208, "alpha": 75.98, "beta": 85.28, "gamma": 83.85}, "sites": [["C", "2i", 0.0582, 0.0809, 0.2831], ["C", "2i", 0.0914, 0.3564, 0.1647], ["C", "2i", 0.0906, 0.721, 0.8629], ["C", "2i", 0.1078, 0.8585, 0.8024], ["C", "2i", 0.1355, 0.7257, 0.4629], ["C", "2i", 0.1757, 0.6444, 0.3709], ["C", "2i", 0.1992, 0.8755, 0.4192], ["C", "2i", 0.242, 0.1572, 0.3096], ["C", "2i", 0.2533, 0.2954, 0.2497], ["C", "2i", 0.2861, 0.8407, 0.0422], ["C", "2i", 0.2995, 0.6579, 0.562], ["C", "2i", 0.3088, 0.3202, 0.8578], ["C", "2i", 0.3708, 0.7108, 0.019], ["C", "2i", 0.3703, 0.1904, 0.8346], ["C", "2i", 0.4183, 0.8897, 0.1152], ["H", "2i", 0.0656, 0.2712, 0.5063], ["H", "2i", 0.072, 0.6968, 0.2964], ["H", "2i", 0.1086, 0.4622, 0.1164], ["H", "2i", 0.1137, 0.5396, 0.4021], ["H", "2i", 0.1192, 0.8999, 0.0036], ["H", "2i", 0.1523, 0.3892, 0.8173], ["H", "2i", 0.1852, 0.9285, 0.4891], ["H", "2i", 0.253, 0.919, 0.8186], ["H", "2i", 0.2634, 0.5489, 0.5956], ["H", "2i", 0.2613, 0.7115, 0.6307], ["H", "2i", 0.2597, 0.1554, 0.7776], ["H", "2i", 0.318, 0.5512, 0.9472], ["H", "2i", 0.3776, 0.6336, 0.3438], ["H", "2i", 0.374, 0.1116, 0.3746], ["H", "2i", 0.3556, 0.9904, 0.1327], ["H", "2i", 0.395, 0.8786, 0.3809], ["H", "2i", 0.3954, 0.3561, 0.2687], ["H", "2i", 0.5022, 0.6598, 0.5348], ["O", "2i", 0.024, 0.9461, 0.3364], ["N", "2i", 0.2552, 0.6535, 0.9471], ["N", "2i", 0.4324, 0.3699, 0.9284]], "relaxed_in": "r²SCAN+rVV10", "starting_structure": "a measured one from the Crystallography Open Database"}, "values": {"r²SCAN_gap_without_the_coupling_eV": 3.04, "r²SCAN_gap_with_the_coupling_eV": 3.04, "valence_top_at": "zone-boundary point k = (0.5, 0.5, 0.5)", "conduction_bottom_at": "zone-boundary point k = (0.5, 0, 0)", "valence_spin_splitting_meV": 0, "valence_spin_splitting_coefficient_α_eV_Å": 0, "conduction_spin_splitting_meV": 0, "conduction_spin_splitting_coefficient_α_eV_Å": 0}, "ground_state": {"method": "r²SCAN+rVV10", "program": "dft", "energy_above_hull_meV_per_atom": 150, "magnetic_order": "none"}, "notes_on_the_results": {"notes": ["Without the coupling, neither edge is a threefold level that lies clear of the other bands, so no split-off energy is given."]}, "run_times": {"this_property": ["r²SCAN single point, 2 runs (72 atoms): 14 s (16 k-points) and 26 s (80 k-points) on 16 vCPUs (Intel Xeon).", "r²SCAN single point with band energies, 2 runs (72 atoms, 16 k-points): 36 s (bands at 36 k-points) and 53 s (bands at 82 k-points) on 16 vCPUs (Intel Xeon).", "r²SCAN+SOC single point with band energies (72 atoms, 16 k-points, with a search for the band edges over many further k-points): 28 s on 16 vCPUs (Intel Xeon).", "Together these used 42 vCPU-minutes."]}}